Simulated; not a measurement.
{"subject": "A step of wet etching: the Si–N bond of Si(NH₂)₂–NH in the ring Si(NH₂)₂NH(SiH₂NH)₃, attacked in water by water, with 3 further water molecules", "context": "The cluster is a free molecule that stands for one site of silicon nitride, with no lattice to hold it. The etchant is met in rinses and every aqueous bath. Clusters and etchants are crossed systematically, so this needn't be a workable etch, and one step's rate isn't a film's etch rate.", "cluster_smiles": "N[Si:1]1(N)N[SiH2]N[SiH2]N[SiH2][NH:2]1", "etchant_smiles": "[OH2:3]", "numbered_atoms": "1 is the centre, 2 leaves it, and 3 or an atom like it attacks. Protons on N, O, S and halogens are free to move, so the names are of the starting forms.", "total_charge": 0, "method": {"search": "A learned potential (OrbMol-v2), with a correction for the solvent that we fitted to DFT, searched at random for the complexes, intermediates and saddles, with protons passing directly or by way of the other molecules. It kept only paths on which the named etchant breaks the named bond, though a water may bind the centre too, and which leave the cluster's other bonds whole. So an attack by another of the molecules, on another bond or on a capping group may be faster. Most of that search ran on a quicker network that we taught to copy the potential, which then refined the lowest. All structures are closed shells, so no path by way of radicals, or of the solid's own electrons and holes, was searched.", "structures_and_vibrations": "B3LYP-D4 in PySCF, in a C-PCM continuum of water with SMD's radii (but at least 2 Å for metals), then converged the lowest candidates, followed each saddle downhill to both its ends by relaxations in short steps, and gave the vibrations, by differences of its forces. Its basis is def2-SVP on H to F, and def2-TZVP on heavier atoms without the main groups' f functions, with diffuse functions on N, chalcogens and halogens. Every structure, vibration and energy here is from DFT or beyond. ", "energies": "Final energies are single points by PySCF, in the def2-TZVPD basis with density fitting, in SMD's continuum of water at 25 °C, with SMD18's radii for Br and I and at least 2 Å for each metal. Elements past Kr have def2's scalar-relativistic core potentials, and there is no other relativity, no spin–orbit coupling and no counterpoise correction. The second continuum is C-PCM, with 1.2 times the van der Waals radii (1.32 Å for H, and at least 2.4 Å for metals) and no surface tensions. The values in a vacuum are on the same structures. There most ions with two or more negative charges don't bind their last electrons, which only the basis holds in. CCSD(T) is a composite estimate of its basis limit in a vacuum, with ωB97M-V's solvation energy added: Hartree–Fock in quadruple zeta, MP2's correlation extrapolated from triple and quadruple zeta (both by PySCF), and Psi4's DLPNO-CCSD(T) less its local MP2 in triple zeta, with its normal cut-offs, but for a tight one on pairs and looser ones on triples. The bases are jun-cc-pV(n+d)Z for H, B to F and Al to Cl, cc-pwCVnZ for the d block, and aug-cc-pwCVnZ less its highest diffuse shell for the heavier p block, with core potentials from Cu on. The d block's outer cores and the heavier p block's d shells are correlated, and other cores are frozen. On 14 small reactions of ours, the local approximation was 0.014 eV (0.6% of their mean size) from canonical CCSD(T) on average, and at most 0.04 eV (3%), and bound every complex a little too weakly.", "charges_and_bond_orders": "Charges, Wiberg's bond orders (both in intrinsic atomic orbitals) and frontier levels are ωB97M-V's in SMD. Atoms are numbered by their lines in that point's own structure, and angles are in degrees.", "free_energies": "A free energy adds to each method's energy the zero-point and thermal terms of a rigid rotor and harmonic oscillator, with Grimme's free-rotor entropy for soft modes, at 1 mol/L. Each state is the lowest arrangement that was found for it, with no symmetry number or entropy of conformers, so values are for one bond. Changes of conformer and of hydrogen bonds, the moves of protons away from an intermediate's centre or within the reactants' and products' complexes, and a metal's uptake of water are all taken to be fast.", "barriers_and_rates": "The barrier is the largest rise in free energy along the path, from the separate reactants, their complex, or any intermediate that is reached before that rise's top. B3LYP-D4, with estimated thermal terms, judges which minima off the path are so reached. But where such a minimum seemed deep enough to raise the barrier, and its way in lay within about 30 kJ/mol of that top, ωB97M-V at 25 °C settles it for all methods. Every method's barrier is along the path that is lowest by ωB97M-V, which needn't be its own lowest. Rates are Eyring's, with no tunnelling or recrossing. The continuum is that of pure water at 25 °C at every temperature, which is a rough stand-in for a hot or concentrated bath, and its own entropy is counted in the energy. Bringing molecules together costs a gas's entropy here, so a barrier from the separate reactants probably grows too fast with temperature, by roughly 15 kJ/mol in 100 K, and these rates give no reliable activation energy."}, "known_errors": "These calculations missed their check against measurements, in every method. On 31 measured rates of molecules in water, ωB97M-V's barriers are 13 kJ/mol (17%) off on average, which is over a hundredfold in rate. It orders 49 of 53 clearly different pairs of molecules' rates rightly, but its differences are about as far off as the measured ones are large. Against 19 etch rates of Si, Ge and their compounds, each taken as one site's barrier, it's 27 kJ/mol (30%) off, and orders only 16 of 21 clear pairs rightly, so it doesn't predict selectivities. Its 22 activation energies are 30 kJ/mol (51%) too low on average. No molecule tested an oxidation, fluoride's attack on Si, or any bond of Si or Ge but Si–O, and nothing tested HfO₂, ZrO₂, a low-k film or any III–V compound but AlN. For Si–N bonds, ωB97M-V's barriers are 38 kJ/mol (40%) too low on average against six etch rates of silicon nitride, and they wrongly make it faster than silica in dilute HF. In our own tests, three new searches in place of the one, with an earlier and less thorough way of following them up, moved 102 barriers by 4 kJ/mol (6%) on average, 13 of them by over 10, and by at most 26. Converging and vibrating the structures again in a triple-zeta basis on every atom moved 21 smaller cases' barriers by 1.2 kJ/mol (1.4%) on average, and by at most 4. The forces leave out the grid's response. Adding it, on a finer grid, moved 34 structures' free energies by 0.3 kJ/mol on average (0.4% of a typical barrier), and by at most 3.", "separate_reactants": {"about": "The zero of every level is the cluster alone at 1 mol/L, and the etchant together with its waters at 13.8 mol/L, which is pure water's 55.3 shared among such clusters, each in the continuum.", "cluster": {"centre": "Si2", "centre's_charge": 1.73, "centre's_neighbours": [{"atoms": "Si2–N10", "group": "NH(Si), which leaves", "length_ang": 1.729, "bond_order": 0.75, "charge": -1.2, "hydrogen_bonds_accepted": 0}, {"atoms": "Si2–N1", "group": "NH₂", "length_ang": 1.718, "bond_order": 0.79, "charge": -1.05, "hydrogen_bonds_accepted": 0, "angle_from_the_leaving_atom": 104}, {"atoms": "Si2–N3", "group": "NH₂", "length_ang": 1.721, "bond_order": 0.82, "charge": -1.05, "hydrogen_bonds_accepted": 0, "angle_from_the_leaving_atom": 105}, {"atoms": "Si2–N4", "group": "NH(Si)", "length_ang": 1.73, "bond_order": 0.75, "charge": -1.19, "hydrogen_bonds_accepted": 0, "angle_from_the_leaving_atom": 118}], "highest_filled_eV": -9.228, "lowest_empty_eV": 0.846, "imaginary_modes_counted_as_real_per_cm": ["16i"]}, "etchant_with_its_waters": {"molecules": "4 H₂O", "highest_filled_eV": -11.552}}, "mechanism": "associative: the centre takes a new group, and the bond breaks afterwards", "lowest_path_found": [{"point": "the reactants' complex", "molecules": "Si₄H₁₄N₆ + 4 H₂O", "free_energy_at_25_C_kJ_per_mol": {"ωB97M-V": 13.9, "PBE0-D3(BJ)": 5.2, "r²SCAN-D4": 7.3, "LC-ωPBE-D3(BJ)": 11.3, "ωB97M-V in C-PCM": 18.7}, "energy_without_thermal_terms_by_ωB97M-V_kJ_per_mol": -42.3, "centre": "Si2", "centre's_charge": 1.75, "centre's_neighbours": [{"atoms": "Si2–N10", "group": "NH(Si), which leaves", "length_ang": 1.712, "bond_order": 0.8, "charge": -1.19, "hydrogen_bonds_accepted": 0}, {"atoms": "Si2–N1", "group": "NH₂", "length_ang": 1.745, "bond_order": 0.74, "charge": -1.0, "hydrogen_bonds_accepted": 1, "angle_from_the_leaving_atom": 113}, {"atoms": "Si2–N3", "group": "NH₂", "length_ang": 1.732, "bond_order": 0.79, "charge": -1.01, "hydrogen_bonds_accepted": 1, "angle_from_the_leaving_atom": 107}, {"atoms": "Si2–N4", "group": "NH(Si)", "length_ang": 1.729, "bond_order": 0.75, "charge": -1.19, "hydrogen_bonds_accepted": 0, "angle_from_the_leaving_atom": 107}]}, {"point": "saddle 1", "what": "Between the two ends of its descents, Si2–O13 forms.", "unstable_mode_per_cm": "123i", "that_mode_mostly_changes": ["Si2–O13"], "free_energy_at_25_C_kJ_per_mol": {"ωB97M-V": 85.1, "PBE0-D3(BJ)": 76.9, "r²SCAN-D4": 73.6, "LC-ωPBE-D3(BJ)": 79.2, "ωB97M-V in C-PCM": 87.9}, "energy_without_thermal_terms_by_ωB97M-V_kJ_per_mol": 30.0, "centre": "Si2", "centre's_charge": 1.73, "centre's_neighbours": [{"atoms": "Si2–N10", "group": "NH(Si), which leaves", "length_ang": 1.745, "bond_order": 0.73, "charge": -1.19, "hydrogen_bonds_accepted": 0}, {"atoms": "Si2–N1", "group": "NH₃", "length_ang": 1.85, "bond_order": 0.54, "charge": -0.78, "hydrogen_bonds_accepted": 0, "angle_from_the_leaving_atom": 99}, {"atoms": "Si2–N3", "group": "NH₂", "length_ang": 1.693, "bond_order": 0.89, "charge": -1.02, "hydrogen_bonds_accepted": 0, "angle_from_the_leaving_atom": 104}, {"atoms": "Si2–N4", "group": "NH(Si)", "length_ang": 1.714, "bond_order": 0.8, "charge": -1.18, "hydrogen_bonds_accepted": 0, "angle_from_the_leaving_atom": 104}, {"atoms": "Si2–O13", "group": "OH", "length_ang": 2.582, "bond_order": 0.15, "charge": -0.92, "hydrogen_bonds_accepted": 2, "angle_from_the_leaving_atom": 174}]}, {"point": "intermediate 1", "what": "an adduct", "molecules": "Si₄H₁₆N₆O + 3 H₂O", "free_energy_at_25_C_kJ_per_mol": {"ωB97M-V": -6.8, "PBE0-D3(BJ)": -6.7, "r²SCAN-D4": -9.3, "LC-ωPBE-D3(BJ)": -14.6, "ωB97M-V in C-PCM": 7.6}, "energy_without_thermal_terms_by_ωB97M-V_kJ_per_mol": -72.1, "centre": "Si2", "centre's_charge": 1.7, "centre's_neighbours": [{"atoms": "Si2–N10", "group": "NH(Si), which leaves", "length_ang": 1.755, "bond_order": 0.72, "charge": -1.16, "hydrogen_bonds_accepted": 1}, {"atoms": "Si2–N1", "group": "NH₃", "length_ang": 2.029, "bond_order": 0.41, "charge": -0.76, "hydrogen_bonds_accepted": 0, "angle_from_the_leaving_atom": 89}, {"atoms": "Si2–N3", "group": "NH₂", "length_ang": 1.752, "bond_order": 0.75, "charge": -0.99, "hydrogen_bonds_accepted": 1, "angle_from_the_leaving_atom": 120}, {"atoms": "Si2–N4", "group": "NH(Si)", "length_ang": 1.749, "bond_order": 0.73, "charge": -1.17, "hydrogen_bonds_accepted": 1, "angle_from_the_leaving_atom": 120}, {"atoms": "Si2–O14", "group": "OH", "length_ang": 1.769, "bond_order": 0.52, "charge": -0.86, "hydrogen_bonds_accepted": 0, "angle_from_the_leaving_atom": 90}]}, {"point": "saddle 2", "what": "Between the two ends of its descents, H30 moves from O14 to N10.", "unstable_mode_per_cm": "988i", "that_mode_mostly_changes": ["O14–H30", "N10–H30"], "free_energy_at_25_C_kJ_per_mol": {"ωB97M-V": 52.3, "PBE0-D3(BJ)": 39.6, "r²SCAN-D4": 32.7, "LC-ωPBE-D3(BJ)": 43.4, "ωB97M-V in C-PCM": 60.1}, "energy_without_thermal_terms_by_ωB97M-V_kJ_per_mol": -13.0, "centre": "Si2", "centre's_charge": 1.73, "centre's_neighbours": [{"atoms": "Si2–N10", "group": "NH₂(Si), which leaves", "length_ang": 1.926, "bond_order": 0.52, "charge": -1.04, "hydrogen_bonds_accepted": 0}, {"atoms": "Si2–N1", "group": "NH₂", "length_ang": 1.718, "bond_order": 0.85, "charge": -1.03, "hydrogen_bonds_accepted": 0, "angle_from_the_leaving_atom": 92}, {"atoms": "Si2–N3", "group": "NH₃", "length_ang": 2.055, "bond_order": 0.38, "charge": -0.76, "hydrogen_bonds_accepted": 0, "angle_from_the_leaving_atom": 173}, {"atoms": "Si2–N4", "group": "NH(Si)", "length_ang": 1.754, "bond_order": 0.69, "charge": -1.19, "hydrogen_bonds_accepted": 0, "angle_from_the_leaving_atom": 97}, {"atoms": "Si2–O13", "group": "OH", "length_ang": 1.679, "bond_order": 0.7, "charge": -0.91, "hydrogen_bonds_accepted": 1, "angle_from_the_leaving_atom": 93}], "other_changing_bonds": [{"atoms": "N10–H30", "length_ang": 1.241, "bond_order": 0.48}, {"atoms": "O14–H30", "length_ang": 1.281, "bond_order": 0.37}]}, {"point": "intermediate 2", "what": "an adduct", "molecules": "Si₄H₁₇N₆O⁺ + OH⁻ + 2 H₂O", "free_energy_at_25_C_kJ_per_mol": {"ωB97M-V": 45.0, "PBE0-D3(BJ)": 37.7, "r²SCAN-D4": 30.9, "LC-ωPBE-D3(BJ)": 36.0, "ωB97M-V in C-PCM": 55.3}, "energy_without_thermal_terms_by_ωB97M-V_kJ_per_mol": -21.8, "centre": "Si2", "centre's_charge": 1.74, "centre's_neighbours": [{"atoms": "Si2–N10", "group": "NH₂(Si), which leaves", "length_ang": 1.979, "bond_order": 0.45, "charge": -0.96, "hydrogen_bonds_accepted": 0}, {"atoms": "Si2–N1", "group": "NH₂", "length_ang": 1.732, "bond_order": 0.79, "charge": -1.01, "hydrogen_bonds_accepted": 1, "angle_from_the_leaving_atom": 90}, {"atoms": "Si2–N3", "group": "NH₃", "length_ang": 2.01, "bond_order": 0.41, "charge": -0.76, "hydrogen_bonds_accepted": 0, "angle_from_the_leaving_atom": 176}, {"atoms": "Si2–N4", "group": "NH(Si)", "length_ang": 1.746, "bond_order": 0.7, "charge": -1.19, "hydrogen_bonds_accepted": 0, "angle_from_the_leaving_atom": 93}, {"atoms": "Si2–O13", "group": "OH", "length_ang": 1.654, "bond_order": 0.76, "charge": -0.93, "hydrogen_bonds_accepted": 0, "angle_from_the_leaving_atom": 93}]}, {"point": "saddle 3", "what": "Between the two ends of its descents, H33 moves from O13 to O12.", "unstable_mode_per_cm": "582i", "that_mode_mostly_changes": ["O12–H33", "O13–H33"], "free_energy_at_25_C_kJ_per_mol": {"ωB97M-V": 40.6, "PBE0-D3(BJ)": 31.6, "r²SCAN-D4": 23.8, "LC-ωPBE-D3(BJ)": 31.9, "ωB97M-V in C-PCM": 50.3}, "energy_without_thermal_terms_by_ωB97M-V_kJ_per_mol": -14.1, "note": "By ωB97M-V, with the thermal terms, it lies under a neighbouring minimum, and so is no barrier from that side.", "centre": "Si2", "centre's_charge": 1.72, "centre's_neighbours": [{"atoms": "Si2–N10", "group": "NH₂(Si), which leaves", "length_ang": 2.053, "bond_order": 0.39, "charge": -0.94, "hydrogen_bonds_accepted": 0}, {"atoms": "Si2–N1", "group": "NH₂", "length_ang": 1.751, "bond_order": 0.76, "charge": -1.0, "hydrogen_bonds_accepted": 1, "angle_from_the_leaving_atom": 88}, {"atoms": "Si2–N3", "group": "NH₃", "length_ang": 1.987, "bond_order": 0.43, "charge": -0.77, "hydrogen_bonds_accepted": 0, "angle_from_the_leaving_atom": 177}, {"atoms": "Si2–N4", "group": "NH(Si)", "length_ang": 1.744, "bond_order": 0.74, "charge": -1.18, "hydrogen_bonds_accepted": 0, "angle_from_the_leaving_atom": 92}, {"atoms": "Si2–O13", "group": "OH", "length_ang": 1.627, "bond_order": 0.81, "charge": -1.02, "hydrogen_bonds_accepted": 0, "angle_from_the_leaving_atom": 88}], "other_changing_bonds": [{"atoms": "O12–H33", "length_ang": 1.277, "bond_order": 0.37}, {"atoms": "O13–H33", "length_ang": 1.151, "bond_order": 0.48}]}, {"point": "intermediate 3", "what": "an adduct", "molecules": "Si₄H₁₆N₆O + 3 H₂O", "free_energy_at_25_C_kJ_per_mol": {"ωB97M-V": 23.2, "PBE0-D3(BJ)": 20.1, "r²SCAN-D4": 12.7, "LC-ωPBE-D3(BJ)": 15.8, "ωB97M-V in C-PCM": 38.6}, "energy_without_thermal_terms_by_ωB97M-V_kJ_per_mol": -38.1, "centre": "Si2", "centre's_charge": 1.71, "centre's_neighbours": [{"atoms": "Si2–N10", "group": "NH₂(Si), which leaves", "length_ang": 2.071, "bond_order": 0.37, "charge": -0.94, "hydrogen_bonds_accepted": 0}, {"atoms": "Si2–N1", "group": "NH₂", "length_ang": 1.725, "bond_order": 0.82, "charge": -1.04, "hydrogen_bonds_accepted": 0, "angle_from_the_leaving_atom": 87}, {"atoms": "Si2–N3", "group": "NH₃", "length_ang": 2.023, "bond_order": 0.4, "charge": -0.75, "hydrogen_bonds_accepted": 0, "angle_from_the_leaving_atom": 175}, {"atoms": "Si2–N4", "group": "NH(Si)", "length_ang": 1.758, "bond_order": 0.69, "charge": -1.19, "hydrogen_bonds_accepted": 0, "angle_from_the_leaving_atom": 90}, {"atoms": "Si2–O13", "group": "O", "length_ang": 1.611, "bond_order": 0.87, "charge": -1.03, "hydrogen_bonds_accepted": 3, "angle_from_the_leaving_atom": 92}]}, {"point": "saddle 4", "what": "Between the two ends of its descents, Si2–N10 breaks.", "unstable_mode_per_cm": "140i", "that_mode_mostly_changes": ["Si2–N10"], "free_energy_at_25_C_kJ_per_mol": {"ωB97M-V": 32.1, "PBE0-D3(BJ)": 27.8, "r²SCAN-D4": 21.8, "LC-ωPBE-D3(BJ)": 28.9, "ωB97M-V in C-PCM": 44.2}, "energy_without_thermal_terms_by_ωB97M-V_kJ_per_mol": -31.9, "centre": "Si2", "centre's_charge": 1.74, "centre's_neighbours": [{"atoms": "Si2–N10", "group": "NH₂(Si), which leaves", "length_ang": 2.479, "bond_order": 0.18, "charge": -0.98, "hydrogen_bonds_accepted": 0}, {"atoms": "Si2–N1", "group": "NH₂", "length_ang": 1.739, "bond_order": 0.78, "charge": -1.0, "hydrogen_bonds_accepted": 1, "angle_from_the_leaving_atom": 81}, {"atoms": "Si2–N3", "group": "NH₃", "length_ang": 1.947, "bond_order": 0.45, "charge": -0.76, "hydrogen_bonds_accepted": 0, "angle_from_the_leaving_atom": 173}, {"atoms": "Si2–N4", "group": "NH(Si)", "length_ang": 1.731, "bond_order": 0.73, "charge": -1.19, "hydrogen_bonds_accepted": 0, "angle_from_the_leaving_atom": 87}, {"atoms": "Si2–O13", "group": "O", "length_ang": 1.585, "bond_order": 0.97, "charge": -1.05, "hydrogen_bonds_accepted": 2, "angle_from_the_leaving_atom": 87}]}, {"point": "the products' complex", "molecules": "Si₄H₁₈N₆O₂ + 2 H₂O", "free_energy_at_25_C_kJ_per_mol": {"ωB97M-V": -34.6, "PBE0-D3(BJ)": -35.6, "r²SCAN-D4": -46.6, "LC-ωPBE-D3(BJ)": -39.9, "ωB97M-V in C-PCM": -20.7}, "energy_without_thermal_terms_by_ωB97M-V_kJ_per_mol": -92.0, "centre": "Si2", "centre's_charge": 1.76, "centre's_neighbours": [{"atoms": "Si2–N10", "group": "NH₂(Si), which leaves", "length_ang": 3.823, "bond_order": 0, "charge": -1.05, "hydrogen_bonds_accepted": 0}, {"atoms": "Si2–N1", "group": "NH₃", "length_ang": 1.987, "bond_order": 0.41, "charge": -0.75, "hydrogen_bonds_accepted": 0}, {"atoms": "Si2–N3", "group": "NH₃", "length_ang": 2.038, "bond_order": 0.4, "charge": -0.76, "hydrogen_bonds_accepted": 0}, {"atoms": "Si2–N4", "group": "NH(Si)", "length_ang": 1.744, "bond_order": 0.73, "charge": -1.19, "hydrogen_bonds_accepted": 0}, {"atoms": "Si2–O13", "group": "O", "length_ang": 1.602, "bond_order": 0.9, "charge": -1.06, "hydrogen_bonds_accepted": 3}, {"atoms": "Si2–O14", "group": "OH", "length_ang": 1.686, "bond_order": 0.69, "charge": -0.92, "hydrogen_bonds_accepted": 0}]}], "barrier": {"at_25_C_kJ_per_mol": {"ωB97M-V": 85.1, "PBE0-D3(BJ)": 76.9, "r²SCAN-D4": 73.6, "LC-ωPBE-D3(BJ)": 79.2, "ωB97M-V in C-PCM": 87.9}, "range_over_the_methods_kJ_per_mol": 14.3, "that_range_as_percent_of_ωB97M-V's_barrier": 17, "by_ωB97M-V_it_runs": "from the separate reactants to saddle 1", "its_parts_by_ωB97M-V_kJ_per_mol": {"energy_in_a_vacuum": 27.1, "the_continuum": 2.9, "zero_point_energy": 6.4, "thermal_enthalpy": -2.2, "minus_T_times_entropy": 50.9}, "the_same_rise_by_the_structures'_B3LYP-D4_kJ_per_mol": 79.6}, "rates": [{"celsius": 25, "barrier_by_ωB97M-V_kJ_per_mol": 85.1, "log10_of_the_rate_per_second_in_pure_water": {"ωB97M-V": -2.1, "PBE0-D3(BJ)": -0.7, "r²SCAN-D4": -0.1, "LC-ωPBE-D3(BJ)": -1.1, "ωB97M-V in C-PCM": -2.6}}, {"celsius": 80, "barrier_by_ωB97M-V_kJ_per_mol": 95.1, "log10_of_the_rate_per_second_in_pure_water": {"ωB97M-V": -1.2, "PBE0-D3(BJ)": 0.0, "r²SCAN-D4": 0.5, "LC-ωPBE-D3(BJ)": -0.3, "ωB97M-V in C-PCM": -1.6}}, {"celsius": 160, "barrier_by_ωB97M-V_kJ_per_mol": 110.0, "log10_of_the_rate_per_second_in_pure_water": {"ωB97M-V": -0.3, "PBE0-D3(BJ)": 0.7, "r²SCAN-D4": 1.1, "LC-ωPBE-D3(BJ)": 0.4, "ωB97M-V in C-PCM": -0.6}}], "net_reaction": {"about": "That bond's reaction with the neutral reagent, between separate molecules in the continuum with no explicit water, each at 1 mol/L but for water, which is pure. Against eight measured equilibria, ωB97M-V's net reactions are 28 kJ/mol (109%) too favourable for the four in which HF replaces a borate's OH, and 6 (47%) off on average for the rest.", "smiles": "N[Si]1(N)N[SiH2]N[SiH2]N[SiH2]N1 + O >> N[SiH2]N[SiH2]N[SiH2]N[Si](N)(N)O", "free_energy_at_25_C_kJ_per_mol": {"ωB97M-V": -17.8, "PBE0-D3(BJ)": -22.6, "r²SCAN-D4": -25.4, "LC-ωPBE-D3(BJ)": -16.0, "CCSD(T)": -14.0, "ωB97M-V in C-PCM": -19.3}, "energy_without_thermal_terms_by_ωB97M-V_kJ_per_mol": -52.7}, "other_saddles_or_held_points": {"about": "These are the structures' own B3LYP-D4 energies, with no thermal terms, above the reactants' complex. None is on the paths above.", "list": [{"between": ["an adduct", "an adduct"], "is_a_saddle": true, "energy_kJ_per_mol": 9.3, "changing_bonds_ang": ["O–H 1.18", "O–H 1.24"]}, {"between": ["an adduct", "an adduct"], "is_a_saddle": true, "energy_kJ_per_mol": 36.8, "changing_bonds_ang": ["N–H 1.27", "O–H 1.25"]}, {"between": ["the products' complex", "an adduct"], "is_a_saddle": true, "energy_kJ_per_mol": 40.2, "changing_bonds_ang": ["Si–N 2.56"]}, {"between": ["intermediate 1", "an adduct"], "is_a_saddle": true, "energy_kJ_per_mol": 50.8, "changing_bonds_ang": ["N–H 1.08", "O–H 1.18", "O–H 1.25"]}, {"between": ["intermediate 3", "intermediate 1"], "is_a_saddle": true, "energy_kJ_per_mol": 52.4, "changing_bonds_ang": ["N–H 1.21", "O–H 1.33"]}, {"between": ["an adduct", "an adduct"], "is_a_saddle": true, "energy_kJ_per_mol": 55.5, "changing_bonds_ang": ["Si–O 2.65"]}, {"between": ["intermediate 1", "an adduct"], "is_a_saddle": true, "energy_kJ_per_mol": 68.8, "changing_bonds_ang": ["O–H 1.48", "O–H 1.15", "O–H 1.29", "O–H 1.05"]}, {"between": ["the reactants' complex", "an adduct"], "is_a_saddle": true, "energy_kJ_per_mol": 81.7, "changing_bonds_ang": ["Si–O 2.66"]}]}, "starts_in_the_search": 10068, "series": ["Si(NH₂)₂ in a ring of NH and SiH₂, in which what changes is the ring's size", "Si(NH₂)₂–NH in the ring Si(NH₂)₂NH(SiH₂NH)₃ with each etchant"], "structures_ang": {"the separate cluster": ["N -0.972 -1.980 0.207", "Si -0.167 -1.132 -1.052", "N -0.027 -1.756 -2.649", "N -1.067 0.334 -1.237", "Si -1.996 1.265 -0.127", "N -0.983 2.306 0.817", "Si 0.700 2.142 1.166", "N 1.131 0.615 1.847", "Si 2.006 -0.684 1.114", "N 1.463 -1.007 -0.489", "H -1.987 -2.053 0.215", "H -0.551 -2.823 0.591", "H -0.854 -1.800 -3.241", "H 0.571 -2.563 -2.821", "H -0.847 0.830 -2.103", "H -2.775 0.340 0.734", "H -2.960 2.115 -0.875", "H -1.451 3.082 1.290", "H 1.017 3.260 2.091", "H 1.539 2.259 -0.052", "H 0.733 0.406 2.765", "H 3.460 -0.399 0.984", "H 1.839 -1.835 2.038", "H 2.175 -0.924 -1.214"], "the reactants' complex": ["N 1.617 -0.225 0.099", "Si 0.276 -0.348 1.208", "N 0.760 0.581 2.588", "N -0.045 -2.027 1.467", "Si 0.687 -3.398 0.715", "N 0.406 -3.374 -0.990", "Si -1.074 -2.957 -1.787", "N -1.503 -1.283 -1.753", "Si -2.275 -0.418 -0.467", "N -1.158 0.359 0.597", "O 1.805 2.334 -0.915", "O -0.644 2.826 -2.046", "O -1.492 3.551 0.547", "O 1.086 3.261 1.647", "H 1.526 -0.786 -0.751", "H 2.539 -0.418 0.497", "H 1.653 0.329 3.016", "H 0.065 0.666 3.331", "H -0.766 -2.245 2.157", "H 2.160 -3.454 0.891", "H 0.077 -4.577 1.382", "H 1.204 -3.588 -1.590", "H -2.184 -3.666 -1.107", "H -0.933 -3.390 -3.197", "H -0.996 -0.695 -2.419", "H -3.094 -1.433 0.239", "H -3.153 0.653 -0.997", "H -1.244 1.378 0.655", "H 1.778 1.387 -0.575", "H 2.641 2.422 -1.398", "H 0.282 2.661 -1.741", "H -0.572 3.541 -2.694", "H -1.277 3.371 -0.394", "H -0.616 3.519 0.996", "H 0.992 2.349 2.030", "H 1.470 3.091 0.760"], "saddle 1": ["N -0.280 -0.826 -0.245", "Si 0.844 0.360 0.621", "N 2.162 -0.340 1.420", "N 1.016 1.765 -0.345", "Si -0.238 2.927 -0.609", "N -1.779 2.218 -0.963", "Si -3.069 1.894 0.136", "N -2.854 0.448 1.082", "Si -1.772 0.310 2.429", "N -0.226 0.855 1.907", "O 0.423 -0.380 -3.077", "O 2.711 -3.069 -0.908", "O 2.251 -0.595 -1.322", "O 0.438 -3.499 0.472", "H -1.272 -0.611 -0.055", "H -0.162 -0.768 -1.273", "H 2.907 -0.828 0.937", "H 2.100 -0.552 2.412", "H 1.712 1.703 -1.087", "H 0.223 3.757 -1.748", "H -0.464 3.779 0.581", "H -1.820 1.695 -1.841", "H -4.332 1.724 -0.617", "H -3.135 3.063 1.047", "H -3.598 -0.249 1.014", "H -1.821 -1.117 2.842", "H -2.138 1.156 3.594", "H 0.208 1.520 2.550", "H 1.254 -0.453 -2.473", "H 0.441 -1.168 -3.638", "H 3.499 -3.142 -0.350", "H 1.299 -3.431 -0.026", "H 2.580 -2.053 -1.076", "H 3.061 -0.080 -1.443", "H -0.062 -4.196 0.022", "H -0.109 -1.819 0.028"], "intermediate 1": ["N 1.433 -2.312 0.349", "Si 0.504 -0.515 0.505", "N 1.006 -0.475 2.183", "N -1.000 -1.296 0.075", "Si -2.491 -0.430 0.290", "N -2.799 0.819 -0.865", "Si -1.866 2.192 -1.343", "N -0.353 1.872 -2.146", "Si 1.226 1.660 -1.451", "N 1.558 0.105 -0.754", "O -0.797 -1.046 -2.902", "O 4.064 0.538 0.669", "O -1.023 -1.664 3.749", "O -0.353 1.032 0.553", "H 1.084 -2.993 1.031", "H 1.299 -2.732 -0.576", "H 1.064 0.444 2.622", "H 2.031 -0.553 -1.374", "H -1.072 -2.312 0.052", "H -3.571 -1.435 0.070", "H -2.651 0.065 1.681", "H -3.555 0.598 -1.514", "H -1.698 3.160 -0.235", "H -2.698 2.854 -2.388", "H -0.335 2.187 -3.118", "H 1.548 2.733 -0.481", "H 2.168 1.796 -2.597", "H 3.839 0.804 1.573", "H -0.880 -1.274 -1.951", "H -0.672 -0.077 -2.855", "H 3.191 0.417 0.226", "H 2.446 -2.247 0.494", "H -0.299 1.600 1.332", "H 1.824 -1.013 2.467", "H -0.324 -1.244 3.177", "H -1.850 -1.257 3.451"], "saddle 2": ["N -0.354 2.836 1.620", "Si -0.080 1.543 0.522", "N 0.252 2.996 -0.892", "N -1.408 0.924 -0.442", "Si -1.561 0.373 -2.057", "N -1.002 -1.273 -2.210", "Si -1.317 -2.516 -1.028", "N -0.535 -2.218 0.474", "Si -1.109 -1.267 1.781", "N -0.195 0.237 1.933", "O 2.591 -2.513 0.215", "O 1.901 -0.806 -1.985", "O 1.440 1.010 0.048", "O 2.176 -0.579 2.050", "H -0.626 2.704 2.589", "H -0.404 3.814 1.352", "H 0.516 2.599 -1.797", "H -0.570 3.583 -1.060", "H -2.285 0.882 0.080", "H -2.993 0.491 -2.435", "H -0.744 1.185 -2.994", "H -0.968 -1.618 -3.175", "H -2.770 -2.610 -0.733", "H -0.832 -3.785 -1.620", "H 0.467 -2.444 0.490", "H -2.553 -1.018 1.572", "H -0.923 -1.961 3.081", "H -0.437 0.672 2.829", "H 2.415 -2.002 -0.604", "H 0.968 -0.156 2.113", "H 1.808 -0.070 -1.336", "H 0.966 -1.062 -2.145", "H 1.885 0.425 0.722", "H 1.019 3.618 -0.621", "H 2.532 -1.831 0.934", "H 2.730 -0.167 2.728"], "intermediate 2": ["N -0.276 -2.269 0.543", "Si 0.642 -0.947 -0.098", "N 1.952 -2.290 -0.818", "N 0.333 -0.344 -1.707", "Si -1.078 -0.541 -2.672", "N -1.412 0.956 -3.464", "Si -1.123 2.491 -2.729", "N -1.510 2.464 -1.040", "Si -0.484 2.071 0.275", "N -0.617 0.331 0.738", "O 1.734 1.454 2.727", "O -0.312 0.196 3.504", "O 1.948 -0.302 0.684", "O 0.390 -2.346 3.418", "H -1.249 -2.137 0.807", "H -0.150 -3.209 0.173", "H 2.370 -2.865 -0.079", "H 2.731 -1.824 -1.292", "H 1.176 -0.127 -2.244", "H -2.147 -0.960 -1.727", "H -0.973 -1.582 -3.729", "H -1.844 0.933 -4.388", "H 0.305 2.886 -2.801", "H -1.955 3.495 -3.434", "H -2.505 2.538 -0.818", "H 0.912 2.343 -0.100", "H -0.892 2.824 1.480", "H -0.568 0.252 1.796", "H 0.911 0.993 3.162", "H 0.095 -1.395 3.556", "H -1.572 0.030 0.508", "H -0.960 0.615 4.087", "H 1.854 0.371 1.408", "H 1.535 -2.931 -1.501", "H 2.479 1.288 3.323", "H 0.260 -2.461 2.452"], "saddle 3": ["N -0.909 2.510 0.539", "Si -0.561 0.877 0.013", "N -1.893 1.074 -1.448", "N 0.693 0.562 -1.158", "Si 2.399 0.762 -1.171", "N 3.174 -0.630 -0.494", "Si 2.485 -2.196 -0.238", "N 1.168 -2.101 0.875", "Si 1.065 -0.961 2.138", "N 0.762 0.735 1.576", "O -1.760 -1.545 -2.777", "O -1.454 -2.521 -0.362", "O -1.416 -0.333 0.685", "O -2.869 2.288 2.574", "H -1.338 3.141 -0.136", "H -0.178 3.022 1.030", "H -1.958 0.197 -1.996", "H -2.826 1.248 -1.065", "H 1.636 1.257 1.445", "H 2.808 0.993 -2.581", "H 2.811 1.945 -0.367", "H 4.178 -0.555 -0.322", "H 1.937 -2.818 -1.469", "H 3.602 -3.034 0.267", "H 0.261 -2.420 0.494", "H 2.373 -0.898 2.830", "H -0.010 -1.267 3.097", "H 0.292 1.229 2.345", "H -2.567 -1.896 -3.180", "H -2.185 2.381 1.857", "H -1.689 -2.001 -1.876", "H -2.193 -3.039 -0.014", "H -1.475 -1.370 0.189", "H -1.697 1.830 -2.112", "H 0.338 0.344 -2.090", "H -3.002 3.189 2.903"], "intermediate 3": ["N -0.504 2.584 1.463", "Si -0.192 1.221 0.453", "N 0.245 2.512 -1.043", "N -1.566 0.581 -0.436", "Si -1.776 -0.035 -2.019", "N -1.004 -1.587 -2.193", "Si -1.070 -2.861 -1.013", "N -0.298 -2.453 0.474", "Si -0.993 -1.730 1.857", "N -0.674 0.029 2.076", "O 3.365 2.091 0.266", "O 1.858 -0.673 -1.986", "O 1.248 0.516 0.295", "O 2.231 -1.297 1.872", "H -0.331 3.542 1.173", "H -0.676 2.527 2.461", "H 0.529 2.022 -1.895", "H -0.529 3.130 -1.302", "H -2.434 0.594 0.101", "H -3.243 -0.116 -2.251", "H -1.176 0.833 -3.065", "H -0.906 -1.911 -3.159", "H -2.473 -3.189 -0.655", "H -0.408 -4.036 -1.627", "H 0.723 -2.490 0.480", "H -2.462 -1.832 1.730", "H -0.523 -2.371 3.103", "H -1.495 0.438 2.538", "H 3.819 1.893 -0.566", "H 0.097 0.161 2.740", "H 1.668 -0.205 -1.120", "H 0.991 -1.072 -2.194", "H 1.863 -0.564 1.278", "H 1.039 3.106 -0.788", "H 2.557 1.490 0.266", "H 2.502 -0.849 2.686"], "saddle 4": ["N 0.038 2.345 1.385", "Si 0.109 1.250 0.036", "N 0.673 2.656 -1.186", "N -1.414 0.923 -0.719", "Si -1.756 0.251 -2.261", "N -2.495 -1.308 -2.153", "Si -2.274 -2.543 -0.968", "N -0.714 -2.417 -0.256", "Si -0.335 -2.032 1.372", "N -0.588 -0.345 1.802", "O 1.701 -1.642 -1.915", "O 2.536 2.160 2.796", "O 1.350 0.296 -0.214", "O 3.245 -0.210 1.482", "H -0.578 2.117 2.161", "H -0.080 3.334 1.163", "H -0.012 3.411 -1.304", "H 1.553 3.090 -0.887", "H -2.219 1.032 -0.101", "H -2.695 1.085 -3.060", "H -0.452 0.237 -2.974", "H -3.146 -1.532 -2.909", "H -3.230 -2.454 0.171", "H -2.518 -3.840 -1.655", "H 0.069 -2.292 -0.912", "H -1.196 -2.874 2.244", "H 1.089 -2.322 1.639", "H -1.560 -0.120 2.029", "H 2.472 -2.121 -1.579", "H -0.026 -0.076 2.614", "H 1.678 2.272 2.316", "H 2.881 1.315 2.429", "H 2.483 -0.042 0.833", "H 0.852 2.271 -2.119", "H 1.572 -0.872 -1.274", "H 2.987 -1.004 1.972"], "the products' complex": ["N 1.094 1.675 1.507", "Si 1.515 0.584 -0.101", "N 2.131 -0.517 -1.700", "N 1.224 -0.900 0.768", "Si 0.679 -1.293 2.354", "N -0.839 -0.550 2.724", "Si -2.300 -0.653 1.795", "N -2.270 -2.013 0.742", "Si -1.812 -2.140 -0.931", "N -1.711 -0.640 -1.745", "O 0.568 1.781 -3.540", "O -1.379 3.086 -0.295", "O 0.381 1.295 -0.982", "O 3.053 1.266 0.013", "H 1.099 2.662 1.238", "H 1.762 1.583 2.278", "H 2.933 -1.134 -1.532", "H 1.372 -1.110 -2.047", "H 1.380 -1.746 0.223", "H 0.638 -2.777 2.391", "H 1.597 -0.822 3.425", "H -0.921 -0.145 3.658", "H -3.428 -0.751 2.758", "H -2.500 0.552 0.958", "H -2.407 -2.914 1.209", "H -2.820 -2.990 -1.620", "H -0.490 -2.812 -1.047", "H -2.578 -0.143 -1.946", "H 0.498 1.574 -2.553", "H -0.974 0.030 -1.479", "H -0.682 2.395 -0.545", "H 0.162 1.477 1.886", "H 3.713 1.016 -0.646", "H 2.383 0.094 -2.483", "H 0.044 1.092 -3.973", "H -1.111 3.889 -0.764"]}, "run_times": ["search by a learned potential (OrbMol-v2) plus a model of solvation (36 atoms): 1,005 s on 32 vCPUs (Intel Xeon).", "convergence of saddles, with the descents to their ends, by B3LYP-D4 in C-PCM water, in PySCF, 12 runs (36 atoms): 636 to 1,475 s each on 16 vCPUs (AMD EPYC, Intel Xeon).", "relaxation of the lowest candidates by B3LYP-D4 in C-PCM water, in PySCF, 8 runs (36 atoms): 66 to 935 s each on 16 vCPUs (AMD EPYC, Intel Xeon).", "vibrations by B3LYP-D4 in C-PCM water, in PySCF, 10 runs (27 to 36 atoms): 599 to 2,288 s each on 32 vCPUs (AMD EPYC, Intel Xeon).", "def2-TZVPD single points in PySCF, in four functionals in SMD water, and in ωB97M-V also in C-PCM and a vacuum, 15 runs (36 atoms): 796 to 1,336 s each on 8 vCPUs (AMD EPYC, Intel Xeon).", "search by a learned potential (OrbMol-v2) plus a model of solvation, 3 runs (12 to 27 atoms): 130 to 622 s each on 16 vCPUs (AMD EPYC).", "relaxation of the lowest candidates by B3LYP-D4 in C-PCM water, in PySCF, 2 runs (24 to 27 atoms): 290 to 488 s each on 8 vCPUs (AMD EPYC, Intel Xeon).", "vibrations by B3LYP-D4 in C-PCM water, in PySCF (24 atoms): 806 s on 16 vCPUs (AMD EPYC).", "relaxation of the lowest candidates by B3LYP-D4 in C-PCM water, in PySCF, 2 runs (3 to 12 atoms): 17 to 133 s each on 4 vCPUs (AMD EPYC).", "vibrations by B3LYP-D4 in C-PCM water, in PySCF, 2 runs (3 to 12 atoms): 7 to 235 s each on 4 vCPUs (AMD EPYC, Intel Xeon).", "search by a learned potential (OrbMol-v2) plus a model of solvation (3 atoms): 10 s on 4 vCPUs (AMD EPYC).", "def2-TZVPD single points in PySCF, in four functionals in SMD water, and in ωB97M-V also in C-PCM and a vacuum, 4 runs (3 to 27 atoms): 18 to 1,074 s each on 4 vCPUs (AMD EPYC)."]}